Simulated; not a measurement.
{"formula": "BiMgFe2O6", "space_group": "R3", "property": "orbital make-up of the electronic states", "method": {"name": "r²SCAN+U (U = 2.5 eV on Fe), with Löwdin's projections of the states", "program": "our DFT code", "known_error": "In our tests on eleven compounds of Cr to Ni, VASP's U, which acts on other orbitals than our DFT code's, gave the d states 1 to 9 points more of the valence edge, in one made the lowest empty state another band's, and moved the d states' centre up by up to 0.4 eV and the anion's p down by up to 0.6 in the five where those were compared, while another choice of orbitals often changes a share by 10 to 60% of itself."}, "notes": ["Our DFT code projects the states on free atoms' orbitals, made orthogonal by Löwdin's method, and our own script averages over energy, so counts and shares are approximate.", "A shell's centre is the mean energy of the middle 80% of its filled states, over all its element's atoms, and its marks are the means around their 10% and 90% points. Its count includes its share of the bonds, so a formally empty shell has one too.", "What a shell has below the lowest energy that is counted, as in the 2s bands of N, O and F, is left out, so its count can be short.", "Energies are from the Fermi level, and states are counted down to −12 eV, or −17 for Bi 6s. A shell may have gaps between its marks, so its centre is a mean and needn't be a level. Weight in a distant band can pull a mark far out, and the centre too.", "The U lowers the filled states of the shell that it acts on and raises the empty ones, so these figures depend on its size.", "Densities of states are of both spins, and are converged to about 5%, except beside narrow peaks and in dips. Those at the Fermi level are averaged over about 0.1 eV, so beside a steep edge they take in its tail.", "The rest of the states lies in shells that aren't named, such as most elements' outer s, or in no orbital, as between the atoms. Most metals' empty p shells aren't projected on, so their neighbours' counts and shares take in part of that weight.", "These states are calculated without spin–orbit coupling, which would split Bi 6p.", "The remaining notes are on the crystal's structure and ground state.", "r²SCAN+U can choose the wrong magnetic order, or give one to a crystal that really has none."], "caution": "The crystal's structure or ground state is in some doubt; see the notes after the results.", "structure": {"cell": {"a": 5.295, "c": 13.976}, "sites": [["Bi", "3a", 0, 0, 0], ["Mg", "3a", 0, 0, 0.4919], ["Fe", "3a", 0, 0, 0.2775], ["Fe", "3a", 0, 0, 0.7848], ["O", "9b", 0.0203, 0.6428, 0.5492], ["O", "9b", 0.0208, 0.4052, 0.051]], "relaxed_in": "r²SCAN+U (U = 2.5 eV on Fe)", "starting_structure": "a calculated one from the Alexandria database"}, "values": {"filled_shells": {"Bi 6s": {"electrons_per_atom": 1.5, "centre_eV": -8.98, "lower_mark_eV": -10.4, "upper_mark_eV": -0.8}, "Bi 6p": {"electrons_per_atom": 1.2, "centre_eV": -4.85, "lower_mark_eV": -6.9, "upper_mark_eV": -2.9}, "Fe 3d": {"electrons_per_atom": 5.7, "centre_eV": -6.3, "lower_mark_eV": -7.4, "upper_mark_eV": -2.4}, "O 2p": {"electrons_per_atom": 5.1, "centre_eV": -3.44, "lower_mark_eV": -6.3, "upper_mark_eV": -1.5}}, "states_at_the_fermi_level_per_eV_per_atom": 0.068, "mean_states_per_eV_per_atom_in_ranges_from_the_fermi_level": {"−1.5 to 0 eV": 0.29, "−0.3 to 0 eV": 0.14, "0 to 0.3 eV": 0.057, "0 to 1.5 eV": 0.067}, "shares_at_the_fermi_level_percent": {"O 2p": 68, "Bi 6s": 21, "Fe 3d": 6, "Bi 6p": 2, "the rest": 4}, "states_at_the_fermi_level_per_eV_per_atom_of_its_element": {"Bi 6s": 0.14, "Bi 6p": 0.012, "Fe 3d": 0.019, "O 2p": 0.077}}, "ground_state": {"method": "r²SCAN+U", "program": "our DFT code", "energy_above_hull_meV_per_atom": 85, "magnetic_order": "ferrimagnetic"}, "notes_on_the_results": {"notes": ["Within 1.5 eV of the Fermi level the density of states, per eV and atom and averaged over about 0.1 eV, is highest (0.77) at −1.30 eV. It stays above half of that from −1.58 to −1.02 eV, which reaches beyond those 1.5 eV. Within 1.5 eV of the Fermi level it is lowest (0.000) at +1.25 eV.", "The remaining notes are on the crystal's structure and ground state.", "The electrons with a U may settle in several states, and this is the lowest that a search found in this cell.", "The crystal comes out as a metal with its U, which suits insulators: a U favours moments, and an order of charges or orbitals that would open a gap can be missed."]}, "run_times": {"this_property": ["Our DFT code, r²SCAN+U single point with density of states (10 atoms, 8×8×8 k-mesh, 15×15×15 k-mesh for the density of states, spin-polarised): 81 s on 16 vCPUs (AMD EPYC)."]}}